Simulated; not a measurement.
{"formula": "CuBSeS", "space_group": "Cc", "property": "point defect", "of": {"defect": "S on Se's site"}, "method": {"name": "HSE06 supercell at one k-point, with the atoms held where r²SCAN left them after a search in PBEsol, and corrected for its size", "program": "VASP 6.6.1, with our DFT code for the band gap and the permittivities, and pydefect 0.10.1 for the correction"}, "notes": ["Charges from +2 to −2 were calculated, in a supercell of 64 atoms whose images lie 10.3 Å apart. There, at one mean-value k-point, away from Γ, VASP relaxed 17 defect structures with PBEsol, and then, with r²SCAN, the best at each charge that the defect held. A relaxation stops, often at its first step in the second functional, once it is predicted to gain under 4 meV more in the first or 8 meV in the second, and that gain is counted. One that runs out of steps may have up to 50 meV left. The size correction (after Kumagai and Oba) uses a static permittivity of 9.3 to 9.8 by axis.", "An electron that might trap itself beside it wasn't sought. Only the nearest neighbours are listed, so longer bonds may be left out.", "The remaining notes are on the crystal's structure and ground state.", "r²SCAN puts Cu's and Ag's filled d levels too high, so such a compound's gap is typically 0.6 to 1.1 eV too narrow, and can close."], "values": {"host_band_gap_eV": 2.37, "stable_charges": [0], "transition_levels": []}, "structure": {"cell": {"a": 7.272, "b": 7.272, "c": 5.846, "beta": 127.08}, "sites": [["Cu", "4a", 0, 0.137, 0], ["B", "4a", 0.0228, 0.385, 0.5011], ["Se", "4a", 0.165, 0.1479, 0.7502], ["S", "4a", 0.1161, 0.4019, 0.2516]], "relaxed_in": "r²SCAN", "starting_structure": "a calculated one from the Open Quantum Materials Database"}, "ground_state": {"method": "r²SCAN", "program": "our DFT code", "energy_above_hull_meV_per_atom": 35, "magnetic_order": "none"}, "notes_on_the_results": {"notes": ["VASP then ran HSE06 on two of the defect's structures and on the perfect cell, with the atoms held. Those are the states that were stable in r²SCAN or might become so, and the hybrid hasn't tested any other charge. The valence-band top is the perfect cell's highest level, moved by r²SCAN's step from its k-point to the true top, and the gap of 2.4 eV is HSE06's by our DFT code.", "The defect is neutral at every Fermi level, with no level found in the gap. No positive state was found to be stable in the gap. No negative state was found to be stable in the gap (though the crossing (0/−2) lies only 0.31 eV inside the conduction band).", "Counting from the valence-band top, the study from r²SCAN's energies, in the same gap, has no level in the gap.", "At a charge of 0, it has 2 B at 1.97 Å and 2 Cu at 2.29 Å, where Se had 2 B at 2.09 Å and 2 Cu at 2.39 Å."], "on_the_method": {"known_error": "This sort of defect wasn't checked systematically, but donors' levels deeper than 0.1 eV were 0.3 eV from measured ones on average, and anion vacancies' 0.5 eV."}}, "run_times": {"this_property": ["Our DFT code, r²SCAN single point (8 atoms, 75 k-points): 12 s on 4 vCPUs (AMD EPYC).", "Our DFT code, HSE06 single point with band energies (8 atoms, 75 k-points, bands at 2 k-points): 49 s on 16 vCPUs (AMD EPYC).", "Our DFT code, r²SCAN single point with band energies (8 atoms, 150 k-points, bands at 4 k-points): 15 s on 4 vCPUs (AMD EPYC).", "Our DFT code, r²SCAN DFPT Γ-point phonons, permittivity and Born charges with their ground state (8 atoms, 120 k-points, further k-points of its own for the field's response): 44 s on 16 vCPUs (AMD EPYC).", "pydefect, finite-size charge corrections, 16 runs: 2 to 4 s each on 4 vCPUs, summing to 37 s.", "Its runs, timed or not, include those on the perfect crystal, and the semilocal search for the defect's structures."]}}